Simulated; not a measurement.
{"material": "Pm-3m Ni₃Ge(110) on Im-3m Cr(110)", "family": "joints between two conductors", "design": {"substrate": "Cr", "film": "Ni3Ge", "fit": 1}, "method": "One abrupt interface between two stoichiometric slabs in vacuum, at 0 K, with the film strained to the substrate. Indices are on the axes of each space group's standard setting. Each crystal was relaxed beforehand in r²SCAN+rVV10 in VASP. The learned potential PET-MAD ranked its faces and endings, and with D3 chose the arrangement, and but for magnetic metals and some other magnets set the film's thinning and inner displacements and each slab's far face, which DFT holds as they are. r²SCAN+rVV10 in our DFT code (PAW, 480 eV, dipole correction) relaxed up to 6 Å on each side of the interface, and the same atoms of each slab alone, for up to three pairs of endings. The values are those of the pair with the highest work of separation less the cost of its two cuts, which is the potential's less what the bare slabs gain in DFT.", "check_against_measurements": {"summary": "The works were compared with published values for 30 pairs. The 6 pairs of solid elements, whose values rest on estimated surface energies, were 0.27 J/m² off (root mean square), but the 24 of a metal on a carbide, nitride or boride, mostly measured as liquid drops and then raised by 28% (the median by which the solid metals' calculated surface energies exceed their liquids' measured surface tensions), were 1.3 J/m² too high on average, and their differences hardly beat predicting none (1.15 against 1.26 J/m²). The work functions of 41 faces, nearly all of elements, were 0.31 eV off, and 0.11 eV too low on average. Works between other compounds, and the distance, are unchecked. About a fifth of the library was added after this comparison: most of its magnets, ordered alloys and semimetals, every crystal of over 24 atoms, and those with Pr, Nd or a noble gas.", "properties": {"work of separation": {"bar": "missed, with an error in a change of 1.18 J/m², against a bar of 0.45 and 1.44 for predicting no change", "least_change_taken_as_resolved": "1.45 J/m²"}, "contact potential": {"bar": "missed, with an error in a change of 0.41 eV, against a bar of 0.30 and 0.82 for predicting no change", "least_change_taken_as_resolved": "0.45 eV"}}}, "warnings": ["r²SCAN makes chromium's moments several times too large, and its real order is a spin-density wave, so these values needn't be real chromium's.", "Chromium's calculated lattice constant is 2.3% over the measured one, so the strains aren't real chromium's.", "Nothing tests how far the two crystals would react in time, or whether this interface could be grown. Other faces, endings or oxygen contents can give very different values."], "substrate": {"formula": "Cr", "space_group": "Im-3m", "lattice_lengths_A": [2.951, 2.951, 2.951], "face": "(110)", "cells_in_the_ending": 1, "outer_planes_before_relaxing": "Cr₂, Cr₂ at 2.1 Å", "space_group_note": "The group is that without the spins. The cell was relaxed in a magnetic order of lower symmetry.", "bare_work_function_eV": 4.78}, "film": {"formula": "Ni3Ge", "space_group": "Pm-3m", "lattice_lengths_A": [3.523, 3.523, 3.523], "face": "(110)", "cells_in_the_ending": 1, "outer_planes_before_relaxing": "Ni₂, NiGe at 1.2 Å, Ni₂ at 2.5 Å", "on_the_relaxed_bare_face": "each element's outermost atom lies at a depth of 0.0 Å for Ni and 0.9 Å for Ge", "note": "The lattice lengths are the unstrained crystal's, and the bare levels the strained film's.", "bare_work_function_eV": 4.18}, "fit": "2 cells of Ni₃Ge(110) on 3 of Cr(110), with [1-10] along [1-11], in 36.9 Å² and 76 atoms; the film is strained by +2.6% and +2.6% in the plane and −1.5% along its normal", "values": {"work_of_separation_J_per_m2": 4.41, "shortest_distance_across_A": 2.29, "contact_potential_eV": -0.6}, "standard_errors": {}, "definitions": {"work_of_separation_J_per_m2": "The energy to part the interface into two relaxed slabs, with the film still strained.", "shortest_distance_across_A": "The shortest distance between an atom of the substrate and one of the film.", "contact_potential_eV": "The film's work function less the substrate's, on the bare faces that join."}, "search": ["the learned potential PET-MAD, with D3's dispersion, relaxed 32 placings of 2 pairs of endings, and has a work of separation of 5.43 J/m² for this one", "Cr ends, before relaxing and in one cell of its face, in Cr₂, Cr₂ at 2.1 Å", "Ni₃Ge ends, before relaxing and in one cell of its face, in Ni₂, NiGe at 1.2 Å, Ni₂ at 2.5 Å", "the potential has no spin, and was given V in place of Cr", "in the search, magnetic Cr kept its bulk's structure throughout"], "other_endings": ["in the same DFT with Ni₃Ge ending in NiGe, Ni₂ at 1.2 Å, NiGe at 2.5 Å, which ranks 1.05 J/m² behind: contact potential −0.01 eV and work of separation 3.35 J/m², with a bare work function of 4.77 eV for Ni₃Ge and Ni–Cr nearest across (its joined cell's furthest atom, of Ni, moved 1.12 Å)"], "bonding": "shortest distance across 2.29 Å (Ni–Cr, the film's atom first); contacts within 1.17 times their covalent radii and 0.7 Å of both atoms' shortest: Ni–Cr 48.7 per nm² at 2.29–2.88 Å", "magnetism": ["bulk Cr is antiferromagnetic, with 2.7 µB on Cr, which came lowest from 3 collinear starts in VASP's r²SCAN before it was relaxed, by 293 meV for each magnetic atom; longer and non-collinear orders weren't tried, and the real crystal's may differ", "in our DFT code's spheres, which differ from VASP's, its magnetic atoms nearest the interface have 2.4 to 2.7 µB on Cr, against 3.0 µB on Cr at the bare face; inside the slab they have 2.5 µB on Cr", "Cr's cells are counted as magnetic ones, and its slab's moments needn't cancel", "with spins started as in the bulk, the joined cell has 1.0 µB, and its parts 0.0"], "moments_of_the_structures_atoms_bohr_magnetons": [3.02, -3.02, 2.53, -2.53, 2.5, -2.49, 2.47, -2.47, 2.48, -2.33, 2.38, -2.36, 3.02, -3.02, 2.53, -2.53, 2.49, -2.49, 2.49, -2.48, 2.48, -2.46, 2.7, -2.59, 3.02, -3.02, 2.53, -2.53, 2.49, -2.49, 2.47, -2.47, 2.35, -2.46, 2.37, -2.37, 0.05, -0.0, 0.07, 0.04, 0.04, -0.0, -0.02, 0.05, 0.02, -0.0, 0.06, -0.04, -0.04, -0.0, -0.06, 0.09, 0.07, 0.0, -0.23, 0.15, 0.08, -0.0, 0.05, 0.08, 0.03, -0.0, 0.06, 0.0, 0.01, -0.0, -0.02, 0.08, 0.04, -0.0, 0.16, 0.0, 0.12, 0.01, 0.19, -0.17], "structure": {"cell_A": [[2.951, 4.173, 0.0], [-5.902, 4.173, 0.0], [0.0, 0.0, 38.4]], "symbols": "Cr Cr Cr Cr Cr Cr Cr Cr Cr Cr Cr Cr Cr Cr Cr Cr Cr Cr Cr Cr Cr Cr Cr Cr Cr Cr Cr Cr Cr Cr Cr Cr Cr Cr Cr Cr Ni Ge Ni Ni Ni Ge Ni Ni Ni Ge Ni Ni Ni Ge Ni Ni Ni Ge Ni Ni Ni Ge Ni Ni Ni Ge Ni Ni Ni Ge Ni Ni Ni Ge Ni Ni Ni Ge Ni Ni", "substrate_atoms": 36, "positions_from_the_learned_potential_A": [[-2.95, 6.26, 7.6], [-1.48, 4.17, 7.6], [-2.95, 4.17, 9.69], [-1.48, 6.26, 9.69], [-2.95, 6.26, 11.77], [-1.48, 4.17, 11.77], [-2.95, 4.17, 13.86], [-1.48, 6.26, 13.86], [-2.95, 6.26, 15.95], [-1.48, 4.17, 15.95], [-2.95, 4.17, 18.03], [-1.48, 6.26, 18.03], [0.0, 2.09, 7.6], [-4.43, 4.17, 7.6], [0.0, 0.0, 9.69], [1.48, 2.09, 9.69], [0.0, 2.09, 11.77], [-4.43, 4.17, 11.77], [0.0, 0.0, 13.86], [1.48, 2.09, 13.86], [0.0, 2.09, 15.95], [-4.43, 4.17, 15.95], [0.0, 0.0, 18.03], [1.48, 2.09, 18.03], [0.0, 6.26, 7.6], [1.48, 4.17, 7.6], [0.0, 4.17, 9.69], [-1.48, 2.09, 9.69], [0.0, 6.26, 11.77], [1.48, 4.17, 11.77], [0.0, 4.17, 13.86], [-1.48, 2.09, 13.86], [0.0, 6.26, 15.95], [1.48, 4.17, 15.95], [0.0, 4.17, 18.03], [-1.48, 2.09, 18.03], [1.42, 2.06, 30.75], [2.9, 4.15, 30.8], [-0.81, 2.04, 29.74], [0.7, 4.17, 29.74], [2.9, 4.15, 28.42], [1.42, 2.06, 28.42], [0.68, 4.15, 27.24], [-0.79, 2.06, 27.25], [1.42, 2.06, 26.01], [2.89, 4.15, 26.01], [-0.79, 2.06, 24.77], [0.67, 4.15, 24.77], [2.86, 4.1, 23.62], [1.39, 2.04, 23.7], [0.51, 4.3, 22.26], [-0.97, 2.17, 22.21], [1.48, 2.13, 21.5], [-0.0, 0.01, 21.37], [-0.2, 1.98, 19.89], [1.18, 4.07, 19.93], [-1.53, 4.15, 30.75], [-0.06, 6.24, 30.8], [-3.76, 4.13, 29.74], [-2.26, 6.25, 29.74], [-0.06, 6.24, 28.42], [-1.53, 4.15, 28.42], [-2.27, 6.23, 27.24], [-3.74, 4.15, 27.25], [-1.53, 4.15, 26.01], [-0.06, 6.23, 26.01], [-3.76, 4.14, 24.79], [-2.27, 6.21, 24.75], [-0.03, 6.27, 23.63], [-1.52, 4.16, 23.53], [-1.97, 6.13, 22.16], [-3.59, 4.11, 22.31], [-1.48, 4.17, 20.21], [-2.95, 2.09, 20.5], [-4.12, 4.31, 19.94], [-2.75, 6.39, 19.87]], "relaxed_positions_A": [[-2.95, 6.26, 7.6], [-1.48, 4.17, 7.6], [-2.95, 4.17, 9.69], [-1.48, 6.26, 9.69], [-2.95, 6.26, 11.77], [-1.48, 4.17, 11.77], [-2.95, 4.18, 13.86], [-1.48, 6.27, 13.86], [-2.94, 6.28, 15.96], [-1.47, 4.18, 15.91], [-2.85, 4.23, 17.97], [-1.38, 6.3, 17.99], [0.0, 2.09, 7.6], [-4.43, 4.17, 7.6], [0.0, 0.0, 9.69], [1.48, 2.09, 9.69], [0.0, 2.09, 11.77], [-4.43, 4.17, 11.77], [0.0, 0.0, 13.87], [1.48, 2.09, 13.87], [-0.01, 2.07, 15.96], [-4.42, 4.19, 15.96], [0.0, 0.01, 18.1], [1.48, 2.09, 18.08], [0.0, 6.26, 7.6], [1.48, 4.17, 7.6], [0.0, 4.17, 9.69], [-1.48, 2.09, 9.69], [0.0, 6.26, 11.77], [1.48, 4.17, 11.77], [0.0, 4.17, 13.86], [-1.47, 2.08, 13.86], [0.0, 6.26, 15.92], [1.47, 4.16, 15.96], [-0.1, 4.12, 17.97], [-1.57, 2.05, 17.99], [1.42, 2.06, 30.73], [2.9, 4.14, 30.78], [-0.8, 2.04, 29.72], [0.7, 4.16, 29.72], [2.9, 4.14, 28.4], [1.42, 2.06, 28.41], [0.68, 4.14, 27.23], [-0.79, 2.06, 27.23], [1.42, 2.06, 25.99], [2.9, 4.14, 25.99], [-0.78, 2.06, 24.75], [0.68, 4.15, 24.77], [2.87, 4.11, 23.56], [1.4, 2.03, 23.66], [0.52, 4.26, 22.27], [-0.94, 2.14, 22.22], [1.48, 2.13, 21.43], [-0.0, 0.01, 21.29], [-0.24, 2.03, 19.88], [1.11, 4.15, 19.92], [-1.53, 4.14, 30.73], [-0.05, 6.23, 30.78], [-3.76, 4.12, 29.72], [-2.25, 6.25, 29.72], [-0.05, 6.23, 28.4], [-1.53, 4.14, 28.41], [-2.27, 6.23, 27.23], [-3.74, 4.15, 27.23], [-1.53, 4.14, 25.99], [-0.05, 6.23, 25.99], [-3.76, 4.14, 24.78], [-2.27, 6.21, 24.74], [-0.03, 6.26, 23.6], [-1.52, 4.15, 23.54], [-2.02, 6.16, 22.2], [-3.58, 4.11, 22.31], [-1.49, 4.17, 20.33], [-2.96, 2.1, 20.66], [-4.06, 4.25, 19.93], [-2.69, 6.34, 19.87]], "largest_force_eV_per_A": 0.073}, "run_times": ["structure search with the learned potential PET-MAD and D3 (76 atoms): 149 s on 16 vCPUs (AMD EPYC).", "r²SCAN+rVV10 relaxation of a slab in our DFT code, 5 runs (36 to 76 atoms): 44 to 1,791 s each on 16 vCPUs (Intel Xeon).", "r²SCAN+rVV10 single point of a slab in our DFT code (76 atoms): 648 s on 60 vCPUs (Intel Xeon).", "r²SCAN+rVV10 single point of a slab in our DFT code, 3 runs (36 to 40 atoms): 35 to 122 s each on 16 vCPUs (Intel Xeon).", "r²SCAN+rVV10 single point of a slab in our DFT code (76 atoms): 9,415 s on 60 vCPUs (Intel Xeon)."]}